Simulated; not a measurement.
{"formula": "BaSrAgIn", "space_group": "Amm2", "property": "relaxed structure and formation energy", "method": {"name": "r²SCAN", "program": "dft", "known_error": "On alloys and other crystals with few anions or none in our tests, it missed measured formation enthalpies by 0.05 eV per atom and volumes by 1.5% on average. Its competing phases and elements may have used any of our builds. Put on one zero, their energies agreed within 0.13 meV per atom in nine of ten, but about one magnetic run in fifty ended in another state."}, "notes": ["A learned potential took the relaxation's first steps, and DFT finished it. No distortion of lower symmetry was looked for, except any that an order of spins or orbitals brings, so the crystal may be unstable against one.", "The hull is built from a list of measured and predicted phases of these elements, in the same method. Most of those were relaxed by a learned potential and then loosely by DFT, which in a few left the potential's cell as it was.", "In our tests the cohesive energies of 22 transition metals missed by 0.4 eV per atom on average, and a compound carries its elements' errors in proportion.", "The states at the Fermi level are averaged over about 0.1 eV.", "The formation energy is relative to bcc Ba, fcc Sr (ferromagnetic in r²SCAN, unlike the real metal; the moments lower that metal by about 8 meV per Sr atom), fcc Ag and tetragonal In.", "Our list of phases has no other structure of this formula, so none was compared."], "structure": {"cell": {"a": 5.009, "b": 4.629, "c": 12.721}, "sites": [["Ba", "2a", 0, 0, 0], ["Sr", "2b", 0.5, 0, 0.283], ["Ag", "2b", 0.5, 0, 0.5937], ["In", "2a", 0, 0, 0.713]], "relaxed_in": "r²SCAN", "before_relaxation": {"source": "a calculated one from the Alexandria database", "space_group": "Amm2", "cell": {"a": 5.04, "b": 4.586, "c": 12.863}, "sites": [["Ba", "2a", 0, 0, 0], ["Sr", "2b", 0.5, 0, 0.2854], ["Ag", "2b", 0.5, 0, 0.5907], ["In", "2a", 0, 0, 0.7154]]}}, "values": {"formation_energy_eV_per_atom": -0.36, "energy_above_hull_meV_per_atom": 75, "cohesive_energy_eV_per_atom": 2.63, "band_gap_eV": 0.0, "states_at_fermi_level_per_eV_per_atom": 0.81, "unenhanced_sommerfeld_coefficient_mJ_per_K2_per_mol_of_atoms": 1.91, "density_g_per_cm3": 5.04, "volume_Å3_per_atom": 36.87, "magnetic_order": "none", "dimensions_of_bonding": 3, "is_polar": true, "nearest_neighbours_Å": {"Ag–In": 2.93, "Sr–Ag": 3.34, "Ba–In": 3.56}, "neighbours": {"Ba": "3 In (2 at 3.56 and 1 at 3.65 Å), 4 Ag at 3.61 Å and 6 Sr at 4.39 Å", "Sr": "3 Ag (2 at 3.34 and 1 at 3.95 Å), 4 In at 3.52 Å and 6 Ba at 4.39 Å", "Ag": "2 In at 2.93 Å (118° apart), 3 Sr (2 at 3.34 and 1 at 3.95 Å) and 4 Ba at 3.61 Å", "In": "2 Ag at 2.93 Å (118° apart), 4 Sr at 3.52 Å and 3 Ba (2 at 3.56 and 1 at 3.65 Å)"}, "lowest_mixture_of_other_formulas": [{"formula": "SrAg", "space_group": "Pnma", "share_of_atoms": 0.5, "formation_energy_eV_per_atom": -0.289, "structure_is_from": "the Materials Project"}, {"formula": "BaIn", "space_group": "Cmcm", "share_of_atoms": 0.5, "formation_energy_eV_per_atom": -0.579, "structure_is_from": "the Materials Project"}], "energy_above_that_mixture_meV_per_atom": 75}, "notes_on_the_results": {"notes": ["No moments survive from a start with parallel spins."]}, "run_times": {"relaxation_and_ground_state": ["The learned potential PET-MAD, first guess at the structure, which DFT may not use (4 atoms): 18 s on 4 vCPUs (AMD EPYC).", "r²SCAN single point, 3 runs (4 atoms): from 8 s (200 k-points, light settings) to 16 s (75 k-points, spin-polarised) on 4 vCPUs (AMD EPYC), summing to 38 s.", "r²SCAN relaxation (4 atoms, 270 k-points, 6 steps): 24 s on 4 vCPUs (AMD EPYC).", "r²SCAN relaxation (4 atoms, 1,536 k-points, 6 steps): 35 s on 16 vCPUs (AMD EPYC).", "r²SCAN single point with band energies (4 atoms, 324 k-points, bands at 256 k-points): 26 s on 4 vCPUs (AMD EPYC).", "Together these used 16 vCPU-minutes."]}}